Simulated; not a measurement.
{"film": "amorphous InGaZnO₄", "defect": "one added H", "method": "Plane-wave PAW DFT in VASP 6.6.1, with the potentials In_d, Ga_d_GW, Zn, O and H, at 450 eV, in a periodic amorphous cell of about 72 metal atoms, made self-consistent at the one k-point (¼, ¼, ¼). Each run begins with a rough one in PBEsol, which in a charged cell gives a BRMIX warning, as it starts from neutral atoms. Every run is a single point at a structure that r²SCAN relaxed in our DFT code, in a cell that a learned potential had quenched. A defect's structure is a minimum from a search about one site. It needn't be the lowest there, nor its charge the stable one. The cell has one defect for about 100 O, and a uniform background cancels any charge. Its O are matched to the perfect film's by the least movement, which also names any vacant site, and a distance from the defect is from the nearest of that site and its H. The O K edge is the absorption of X-rays by one O's 1s electron, in the dipole approximation, as the mean of three polarisations. The cell is made self-consistent, without spin, with a whole 1s electron or half of one taken from that O and from the cell, in the meta-GGA r²SCAN or LAK. With that density held, the empty levels are found at four special k-points. A line's energy is its level, plus the cost in total energy of the whole hole in the same functional, plus one constant for each method, which puts crystalline ZnO's highest peak at 537.6 eV, the median of seven published spectra, which span 1.1 eV. Lines are Gaussians, 1 eV wide at half height, and there are no vibrations or excitations of a second electron. Everything is for 528 to 548 eV. The edge is where the cross-section first reaches 0.25 Mb, the mean energy is weighted by it, and a peak is a maximum that stands out by 3% of the highest. An initial-state shift is the depth of r²SCAN's 1s level with no hole, less the mean in the perfect cell. For that, the levels of the half of the atoms that lie furthest from the defect are aligned with the perfect cell's. The O is the hydroxyl's, or at a vacancy the one within 4 Å whose level the vacancy changes most, up or down. It's compared with the O at the same site of the perfect film. A film's spectrum would be the mean over all its O. The initial-state shifts aren't corrected for the charged defect's periodic images or background. In, Ga and Zn count as bonded to O within 2.65, 2.35 and 2.5 Å, and to H within 2.45, 2.2 and 2.25, and H to O within 1.3.", "film's_making": "The film is modelled by 8 cubic, periodic and stoichiometric cells of 168 atoms, with no surface and no hydrogen of their own. A learned potential cooled each from a melt, at 10 K/ps from 1,900 to 700 K, at no pressure. r²SCAN relaxed the cells to zero pressure, though a cube keeps a shear stress of about 1 GPa, and aged them: it put a vacancy (neutral, and +2) or a proton at each O, or a hydride beside each metal atom, relaxed, undid that and relaxed again, and kept any form that was over 0.04 eV lower with no O–O or metal–metal bond. A wider search can still find lower ones. A sputtered or ALD film isn't made so, and its structure may differ.", "known_errors": "At three sites in r²SCAN with a whole hole, a 3×3×3 mesh in place of the four k-points changed the cross-section by 1% on average, and moved the edge and peaks by at most 0.1 eV, though a faint peak can come or go. No larger cell was tried, and no second code has repeated a spectrum.", "lab_check": "Six measured peaks of crystalline β-Ga₂O₃, In₂O₃ and Mg(OH)₂ were compared with our nearest ones. On the scale that we had fixed beforehand, from the highest peaks of ZnO and MgO, r²SCAN's with a whole hole were 1.0 eV off on average, or 30% of the peaks' spacing, which misses our bar of 15%. That matched different peaks of MgO, so after seeing the spectra we set the scale here on ZnO alone. On it the miss is 0.5 eV (15%) with a whole hole in either functional, which is no fresh test. Half a hole does as well on the oxides, but gives no separate first peak in the hydroxide. The heights weren't checked, and we found no measured spectrum of a film like these or of a defect.", "series": "O K edges: added H atoms in amorphous InGaZnO₄", "cell": {"name": "cell 2, site 134", "atoms_with_no_defect": "In24 Ga24 Zn24 O96", "side_Å": 12.93, "film's_density_g/cm³": 5.84}, "charge": "+1", "hydrogen_is": "a hydroxyl", "atoms_within_4_Å_of_the_defect_or_described_below,_by_their_numbers_in_this_cell,_xyz_in_Å": "H 168: 0.00 0.00 0.00; O 152: -0.62 -0.49 -0.58; O 157: 0.58 -0.01 1.71; O 134: 2.11 -0.32 -1.03; Ga 46: -1.56 0.77 -1.68; In 14: -0.55 -1.77 1.64; In 0: 0.78 -1.71 -1.89; O 96: 0.06 1.65 -2.22; In 9: 2.60 -0.23 1.30; O 90: 0.96 -2.84 0.45; In 16: 1.99 1.83 -1.41; O 160: -3.17 -0.17 -0.81; O 84: -2.68 -1.04 1.97; O 88: 3.09 1.62 0.48; O 146: -1.26 2.14 2.64; In 13: 0.61 1.38 3.33; Zn 62: -2.57 0.81 2.50; Zn 52: -3.24 -1.87 0.39; O 119: -0.67 -3.16 -2.02; O 72: -1.80 -3.41 0.89; O 91: -2.23 0.07 -3.27; O 125: -2.45 2.40 -2.00; Zn 55: -0.46 3.65 1.56", "O": "atom 152", "is": "a hydroxyl's O", "neighbours_(and_how_many_O_each_metal_has)": "Ga at 1.91 Å (5 O), In at 2.27 Å (6 O), In at 2.57 Å (6 O); H at 0.982 Å", "from_the_defect_Å": 0.98, "in_the_perfect_film": "Ga at 1.85 Å (5 O), In at 2.14 Å (6 O), In at 2.24 Å (6 O)", "moved_from_there_Å": 0.37, "initial-state_shift_in_r²SCAN_eV": 0.97, "of_which_the_change_from_the_perfect_film_eV": 1.38, "absorption_in_the_perfect_film": {"cross-section_in_Mb_at_every_0.5_eV_from_528_eV": {"r²SCAN, whole hole": "0.00 0.00 0.00 0.00 0.01 0.03 0.09 0.25 0.54 0.83 0.93 0.86 0.77 0.74 0.75 0.70 0.66 0.57 0.50 0.51 0.57 0.60 0.59 0.66 0.69 0.66 0.60 0.59 0.60 0.59 0.51 0.39 0.32 0.29 0.27 0.27 0.29 0.32 0.33 0.31 0.30", "r²SCAN, half a hole": "0.00 0.00 0.00 0.00 0.02 0.07 0.14 0.28 0.48 0.70 0.87 0.94 0.92 0.88 0.79 0.82 0.82 0.72 0.63 0.64 0.69 0.67 0.69 0.75 0.80 0.78 0.71 0.72 0.79 0.79 0.65 0.49 0.40 0.35 0.34 0.34 0.37 0.39 0.36 0.33 0.34", "LAK, whole hole": "0.00 0.00 0.00 0.00 0.01 0.04 0.12 0.30 0.59 0.82 0.85 0.80 0.73 0.73 0.74 0.67 0.62 0.55 0.51 0.51 0.56 0.59 0.59 0.65 0.67 0.62 0.57 0.55 0.56 0.57 0.51 0.39 0.32 0.28 0.26 0.26 0.28 0.32 0.32 0.31 0.30"}, "peaks_in_eV_(and_Mb)": {"r²SCAN, whole hole": "532.9 (0.93), 539.9 (0.69), 546.8 (0.34)", "r²SCAN, half a hole": "533.5 (0.94), 535.8 (0.83), 538.0 (0.69), 540.2 (0.80), 542.2 (0.81), 546.4 (0.39)", "LAK, whole hole": "532.8 (0.86), 534.8 (0.75), 539.8 (0.67), 546.8 (0.33)"}, "edge_eV": {"r²SCAN, whole hole": 531.49, "r²SCAN, half a hole": 531.41, "LAK, whole hole": 531.39}, "mean_energy_eV": {"r²SCAN, whole hole": 538.4, "r²SCAN, half a hole": 538.62, "LAK, whole hole": 538.37}}, "absorption_with_the_defect": {"cross-section_in_Mb_at_every_0.5_eV_from_528_eV": {"r²SCAN, whole hole": "0.00 0.00 0.00 0.00 0.00 0.00 0.00 0.00 0.01 0.03 0.11 0.31 0.62 0.81 0.82 0.93 1.06 0.99 0.87 0.86 0.88 0.92 1.06 0.96 0.70 0.57 0.52 0.54 0.61 0.63 0.59 0.61 0.63 0.57 0.47 0.38 0.32 0.31 0.31 0.30 0.31", "r²SCAN, half a hole": "0.00 0.00 0.00 0.00 0.00 0.00 0.00 0.00 0.02 0.05 0.13 0.28 0.48 0.66 0.79 0.88 0.89 0.82 0.73 0.71 0.68 0.71 0.95 1.27 1.24 0.94 0.74 0.72 0.76 0.74 0.74 0.82 0.85 0.79 0.64 0.48 0.42 0.40 0.38 0.36 0.40", "LAK, whole hole": "0.00 0.00 0.00 0.00 0.00 0.00 0.00 0.00 0.01 0.03 0.11 0.31 0.60 0.79 0.81 0.92 1.06 0.97 0.84 0.85 0.90 0.93 1.02 0.90 0.66 0.55 0.51 0.51 0.58 0.62 0.59 0.58 0.61 0.58 0.50 0.40 0.32 0.29 0.30 0.29 0.30"}, "peaks_in_eV_(and_Mb)": {"r²SCAN, whole hole": "536.0 (1.06), 539.1 (1.07), 542.3 (0.63), 543.9 (0.63)", "r²SCAN, half a hole": "535.7 (0.89), 539.7 (1.31), 543.9 (0.85)", "LAK, whole hole": "536.0 (1.07), 539.0 (1.02), 542.4 (0.62), 544.0 (0.61)"}, "edge_eV": {"r²SCAN, whole hole": 533.38, "r²SCAN, half a hole": 533.42, "LAK, whole hole": 533.38}, "mean_energy_eV": {"r²SCAN, whole hole": 539.52, "r²SCAN, half a hole": 540.17, "LAK, whole hole": 539.53}}, "change_from_the_perfect_film_eV": {"edge": {"r²SCAN, whole hole": 1.89, "r²SCAN, half a hole": 2.01, "LAK, whole hole": 1.99}, "mean energy": {"r²SCAN, whole hole": 1.13, "r²SCAN, half a hole": 1.54, "LAK, whole hole": 1.16}}, "run_times": ["r²SCAN ground state, with core levels and field gradients, in VASP, 2 runs (168 to 169 atoms): 807 to 1,333 s each on 16 vCPUs (AMD EPYC, Intel Xeon).", "r²SCAN single point with a core hole, and its absorption at that density, in VASP, 2 runs (168 to 169 atoms): 1,766 to 2,531 s each on 16 vCPUs (AMD EPYC).", "r²SCAN single point with half a core hole, and its absorption at that density, in VASP, 2 runs (168 to 169 atoms): 2,451 to 2,487 s each on 16 vCPUs (AMD EPYC, Intel Xeon).", "LAK single point with a core hole, and its absorption at that density, in VASP, 2 runs (168 to 169 atoms): 2,060 to 2,158 s each on 16 vCPUs (AMD EPYC, Intel Xeon).", "LAK ground state, with core levels and field gradients, in VASP, 2 runs (168 to 169 atoms): 508 to 698 s each on 16 vCPUs (Intel Xeon)."]}